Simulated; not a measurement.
{"conductor": "NiAl (CsCl type)", "boundary": "Σ13 (510)[001] symmetric tilt boundary", "disorientation_deg": 22.6, "series": ["The resistance of grain boundaries in NiAl (CsCl type): symmetric tilt about [001]", "The resistance of the Σ13 (510)[001] symmetric tilt boundary in cubic conductors"], "method": "Landauer transmission at zero bias between two semi-infinite perfect crystals, from plane-wave PAW DFT in our DFT code, in r²SCAN, PBEsol and LAK (the meta-GGA of Lebeda, Aschebrock and Kümmel), all on one structure. The junction's potential comes from a slab of 172 atoms, with about 15 Å or more of each crystal, k-points that span 38 Å or more, a Gaussian smearing of 0.1 eV and no search for lower electronic states. The program then solved that slab again with Fermi–Dirac occupations at 300 K, on k-points that it chose for an error of 1% in the resistance (100 inequivalent ones in r²SCAN, where the table of runs counts the first run's). Each crystal's potential comes from a bulk run of its own. The plane waves fade out smoothly around 480 eV in r²SCAN, 360 eV in PBEsol and 570 eV in LAK. The conductance per area, G, is averaged over the electrons' energies at 300 K, with the atoms at rest, and is summed over 416 inequivalent k-points in r²SCAN, which the program refined. With G₁ and G₂ the perfect crystals' ballistic conductances, the specific resistance is 1/G − (1/G₁ + 1/G₂)/2, a formula that takes the arriving electrons' directions to be randomised. 1 fΩ m² is 10⁻¹⁵ Ω m².", "structure_found_by": "The clean boundary is flat, ordered and at 0 K. 467 trials on interatomic potentials, ranked by the learned potential PET-MAD, proposed its forms, at the crystal's own composition. r²SCAN relaxed the best in a periodic bicrystal, whose boundaries are about 13 Å apart, and this is the lowest that ended soundly, or the simplest that ties with it. It was then set between two perfect crystals at r²SCAN's lattice, which were held at the offset of that bicrystal's grains, and r²SCAN relaxed the 18 Å between them again, in a slab with about 7 Å or more of each.", "tests": "On 15 ordered grain boundaries in 11 conductors, 25 Å of each crystal in the slab changed the resistance by at most 0.5%. Relaxing a region about 10 Å thicker around each of those boundaries changed its resistance by at most 2%. As a second code, SIESTA with TBtrans repeated 200 of our smaller ordered boundaries in PBEsol, on the same structures and by the same formula. Of those, 95 had a guest, and 183 were drawn at random. It gave no result on 2 more. Our DFT code's whole resistance differed from SIESTA's by a median 1.3%, and by at most 20%.", "lab_check": "We found no usable measurement of the resistance of a boundary or fault in such a compound. On elemental metals' clean boundaries this method missed its lab check, as in earlier studies, since real polycrystals resisted up to several times as much.", "results": {"r²SCAN": {"specific_resistance_fOhm_m2": 0.476, "conductance_per_fOhm_m2": 0.6722, "perfect_crystal's_ballistic_conductance_per_fOhm_m2": 0.988, "percent_of_channels_reflected": 32.0, "program's_estimate_of_the_k_sum's_error_in_the_conductance_percent": 0.7}, "PBEsol": {"specific_resistance_fOhm_m2": 0.459, "conductance_per_fOhm_m2": 0.6828, "perfect_crystal's_ballistic_conductance_per_fOhm_m2": 0.995, "percent_of_channels_reflected": 31.3, "program's_estimate_of_the_k_sum's_error_in_the_conductance_percent": 0.7}, "LAK": {"specific_resistance_fOhm_m2": 0.498, "conductance_per_fOhm_m2": 0.6607, "perfect_crystal's_ballistic_conductance_per_fOhm_m2": 0.985, "percent_of_channels_reflected": 32.9, "program's_estimate_of_the_k_sum's_error_in_the_conductance_percent": 0.8}}, "range_across_methods_as_percent_of_their_mean": 8.2, "resistivity_that_one_such_boundary_across_a_line_every_10_nm_would_add_uOhm_cm": {"r²SCAN": 4.76, "PBEsol": 4.59, "LAK": 4.98}, "copper_calculated_likewise": {"boundary": "Σ5 (210)[001] symmetric tilt boundary", "specific_resistance_fOhm_m2": {"r²SCAN": 0.142, "PBEsol": 0.14, "LAK": 0.146}, "this_boundary's_over_that": {"r²SCAN": 3.4, "PBEsol": 3.3, "LAK": 3.4}}, "the_boundary": {"about": "In r²SCAN, for the clean boundary in the periodic bicrystal. A bond joins unlike atoms within 3.1 Å. An atom is disturbed if its neighbours lie, as a root mean square, over a tenth of the shortest bond from their places in either grain.", "lattice_constants_A": [2.864, 2.864, 2.864], "energy_J_m2": 1.153, "excess_volume_A3_per_A2": 0.3, "repeat's_area_A2": 41.8, "the_boundary's_plane_is": "a mirror", "disturbed_atoms_per_nm2": 38.3, "net_bonds_missing_per_nm2": 9.6, "shortest_distances_A": {"bicrystal": {"Al–Al": 2.54, "Al–Ni": 2.4, "Ni–Ni": 2.38}, "bulk": {"Al–Al": 2.86, "Al–Ni": 2.48, "Ni–Ni": 2.86}}}, "its_electrons": {"method": "r²SCAN", "percent_reflected_at_0.15_eV_below_the_Fermi_level_at_it_and_0.15_eV_above": [32, 32, 34]}, "structure": {"repeat_in_the_plane_A": [[2.8638, 0.0, 0.0], [0.0, 14.6024, 0.0]], "lower_crystal": {"fills_the_heights_below_A": 3.522, "vectors_A": [[2.8638, 0.0, 0.0], [0.0, 14.6024, 0.0], [0.0, -2.8081, 0.5616]], "atoms_A": [["Ni", 1.432, 8.705, 6.049], ["Al", 2.864, 7.582, 7.734]]}, "atoms_between_A": [["Al", 0.0, 12.633, 3.803], ["Ni", 1.432, 5.342, 3.801], ["Al", 0.0, 9.817, 4.375], ["Ni", 1.432, 2.529, 4.358], ["Al", 0.0, 7.032, 4.927], ["Ni", 1.432, 14.322, 4.915], ["Al", 0.0, 4.219, 5.482], ["Ni", 1.432, 11.497, 5.477], ["Al", 0.0, 1.404, 6.046], ["Ni", 1.432, 8.703, 6.085], ["Ni", 1.432, 5.916, 6.596], ["Al", 0.0, 13.194, 6.591], ["Ni", 1.432, 3.097, 7.165], ["Al", 0.0, 10.375, 7.193], ["Ni", 1.432, 0.269, 7.733], ["Al", 0.0, 7.586, 7.765], ["Ni", 1.432, 12.082, 8.26], ["Al", 0.0, 4.807, 8.27], ["Al", 0.0, 1.946, 8.83], ["Ni", 1.432, 9.232, 8.927], ["Al", 0.0, 13.74, 9.416], ["Ni", 1.432, 6.471, 9.443], ["Ni", 1.432, 3.748, 9.922], ["Al", 0.0, 11.015, 9.944], ["Ni", 1.432, 0.717, 10.59], ["Al", 0.0, 8.072, 10.71], ["Al", 0.0, 5.412, 11.202], ["Ni", 1.432, 12.761, 11.203], ["Al", 0.0, 2.499, 11.395], ["Ni", 1.432, 9.84, 11.47], ["Al", 0.0, 11.438, 12.66], ["Al", 0.0, 14.396, 12.66], ["Ni", 1.432, 4.055, 12.66], ["Ni", 1.432, 7.035, 12.66], ["Ni", 1.432, 9.84, 13.85], ["Al", 0.0, 2.499, 13.924], ["Al", 0.0, 5.412, 14.118], ["Ni", 1.432, 12.761, 14.116], ["Al", 0.0, 8.072, 14.609], ["Ni", 1.432, 0.717, 14.73], ["Al", 0.0, 11.015, 15.376], ["Ni", 1.432, 3.748, 15.397], ["Ni", 1.432, 6.471, 15.877], ["Al", 0.0, 13.74, 15.904], ["Ni", 1.432, 9.232, 16.392], ["Al", 0.0, 1.946, 16.489], ["Al", 0.0, 4.807, 17.049], ["Ni", 1.432, 12.082, 17.06], ["Al", 0.0, 7.586, 17.554], ["Ni", 1.432, 0.269, 17.587], ["Al", 0.0, 10.375, 18.126], ["Ni", 1.432, 3.097, 18.154], ["Al", 0.0, 13.194, 18.729], ["Ni", 1.432, 5.916, 18.723], ["Al", 0.0, 1.404, 19.273], ["Ni", 1.432, 8.703, 19.235], ["Al", 0.0, 4.219, 19.838], ["Ni", 1.432, 11.497, 19.842], ["Al", 0.0, 7.032, 20.392], ["Ni", 1.432, 14.322, 20.405], ["Al", 0.0, 9.817, 20.944], ["Ni", 1.432, 2.529, 20.961], ["Al", 0.0, 12.633, 21.517], ["Ni", 1.432, 5.342, 21.519]], "upper_crystal": {"fills_the_heights_above_A": 21.798, "vectors_A": [[-2.8638, 0.0, 0.0], [0.0, -14.6024, 0.0], [0.0, 2.8081, 0.5616]], "atoms_A": [["Ni", 1.432, 5.897, 18.709], ["Al", 0.0, 7.02, 20.394]]}}, "run_times": ["r²SCAN relaxation between two leads, in our DFT code (112 atoms): 15 s on one H200.", "r²SCAN transmission in our DFT code (172 atoms): 190 s on one H200.", "PBEsol transmission in our DFT code (172 atoms): 150 s on one H200.", "LAK transmission in our DFT code (172 atoms): 220 s on one H200."]}